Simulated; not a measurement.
{"formula": "K3Rh(C2O4)2Cl2·4H2O", "space_group": "C2/m", "property": "band gap under pressure", "method": {"name": "r²SCAN, from cells of slightly less and more volume with the shape and atoms relaxed, at 0 K", "program": "dft", "known_error": "In our tests of r²SCAN on nine mostly stiff crystals without moments, the gap's dE/d ln V was on average 1.0 eV from the measured one and its dE/dP 7 meV per GPa, though a soft crystal's error per GPa can be many times that."}, "notes": ["The remaining notes are on the crystal's structure and ground state.", "In our tests on compounds of Rh, Ir, Pd, Pt or Au with oxygen or a halogen, the gap in r²SCAN was typically 30 to 50% narrower than HSE06's, which may itself be too wide."], "caution": "Some of these results are doubtful; see the notes after them.", "values": {"gap_slope_with_pressure_meV_per_GPa": 11.6, "gap_slope_with_log_volume_eV": -0.27, "least_direct_gap_slope_with_log_volume_eV": -0.22, "hydrostatic_bulk_modulus_GPa": 23.0}, "structure": {"cell": {"a": 11.627, "b": 11.736, "c": 6.251, "beta": 116.91}, "sites": [["K", "2a", 0, 0, 0], ["K", "4h", 0, 0.2673, 0.5], ["Rh", "2b", 0, 0.5, 0], ["H", "8j", 0.131, 0.2454, 0.0864], ["H", "8j", 0.2127, 0.1586, 0.0316], ["C", "8j", 0.2307, 0.434, 0.392], ["O", "8j", 0.1281, 0.1934, 0.9629], ["O", "8j", 0.1234, 0.387, 0.2414], ["O", "8j", 0.1735, 0.1182, 0.4692], ["Cl", "4i", 0.364, 0, 0.1868]], "relaxed_in": "r²SCAN", "starting_structure": "a calculated one from the Materials Project"}, "ground_state": {"method": "r²SCAN", "program": "dft", "energy_above_hull_meV_per_atom": 53, "band_gap_eV": 2.46, "magnetic_order": "none"}, "notes_on_the_results": {"notes": ["With 2% less and more volume (steps of 0.02 in ln V), and the shape and atoms relaxed, the pressure changes by +0.49 and −0.43 GPa, which is a bulk modulus of 23.0 GPa. Each 1% of volume changes a by 0.44%, b by 0.22% and c by 0.49%, and the angles too.", "The r²SCAN gap changes by +6 meV when squeezed and by −4 meV when stretched, so dE/d ln V is −0.27 eV and dE/dP is 11.6 meV per GPa.", "The least direct gap changes by +5 meV when squeezed and by −3 meV when stretched, so its dE/d ln V is −0.22 eV and its dE/dP is 9.5 meV per GPa.", "A slope of under 1 eV in the volume is within the method's error, so even its sign is unsure."]}, "run_times": {"this_property": ["r²SCAN relaxation in a fixed cell, 9 runs (30 atoms, 120 k-points): from 18 s (2 steps) to 38 s (7 steps) on 16 vCPUs (AMD EPYC), summing to 4.2 min.", "r²SCAN single point with band energies, 3 runs (30 atoms, 24 k-points): from 10 s to 11 s (both of those: bands at 49 k-points) on 16 vCPUs (AMD EPYC), summing to 31 s.", "Together these used 75 vCPU-minutes."]}}